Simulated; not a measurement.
{"formula": "CsPd(SO4)2", "space_group": "C2/m", "property": "effective masses", "method": {"name": "r²SCAN without spin–orbit coupling or phonons, as the bare bands' conductivity masses, averaged over each edge's carriers at 300 K", "program": "The DFT code and BoltzTraP2 26.3.1", "known_error": "We have no test on magnets or on bands as narrow as its holes', whose masses depend strongly on the functional, and whose real carriers often hop as small polarons."}, "notes": ["A carrier's mass is the harmonic mean over directions.", "The distance to the next band is the least at one k-point, among the states within 0.1 eV of the edge.", "The moments are held in their order, which a real crystal may have lost at 300 K. Another order, even of nearly the same energy, can halve or double a heavy mass.", "Values are capped at 50 mₑ. A heavier mass is only rough, and the interpolation's noise can make it far too light.", "The remaining notes are on the crystal's structure and ground state.", "r²SCAN can choose the wrong magnetic order, or give one to a crystal that really has none."], "caution": "Some of these results are doubtful; see the notes after them.", "values": {"electron_mass_mₑ": 2.1, "electron_masses_by_direction_mₑ": {"along b": 0.81, "along a": 6.1, "normal to the ab plane": "over 50"}, "electron_density_of_states_mass_mₑ": 4.4, "effective_density_of_conduction_states_at_300_K_per_cm3": 2.3e+20, "distance_to_the_next_conduction_band_of_its_spin_eV": 0.46, "hole_mass_mₑ": 9.5, "hole_masses_by_direction_mₑ": {"along b": 4.1, "along a": 14, "normal to the ab plane": "over 50"}, "hole_density_of_states_mass_mₑ": 8.6, "effective_density_of_valence_states_at_300_K_per_cm3": 6.3e+20, "distance_to_the_next_valence_band_of_its_spin_eV": 0.2}, "structure": {"cell": {"a": 8.454, "b": 5.179, "c": 8.695, "beta": 94.32}, "sites": [["Cs", "2a", 0, 0, 0], ["Pd", "2c", 0, 0, 0.5], ["S", "4i", 0.3809, 0, 0.6776], ["O", "4i", 0.2646, 0, 0.5457], ["O", "4i", 0.32, 0, 0.8293], ["O", "8j", 0.0122, 0.2654, 0.3288]], "relaxed_in": "r²SCAN", "starting_structure": "a calculated one from the Alexandria database"}, "ground_state": {"method": "r²SCAN", "program": "dft", "energy_above_hull_meV_per_atom": 0, "magnetic_order": "antiferromagnetic"}, "notes_on_the_results": {"notes": ["Electrons: 0.81 mₑ along b, 6.06 along a and 11000 normal to the ab plane, with a harmonic mean of 2.14. Their density-of-states mass, with all bands and valleys, is 4.35 mₑ. At the edge's own wavevector, the next band of its spin lies 0.56 eV higher. Among the states within 0.1 eV of the edge, that vertical distance falls to about 0.46 eV.", "Holes: 4.06 mₑ along b, 14.5 along a and 770 normal to the ab plane, with a harmonic mean of 9.47. Their density-of-states mass, with all bands and valleys, is 8.61 mₑ. At the edge's own wavevector, the next band of its spin lies 0.25 eV lower. Among the states within 0.1 eV of the edge, that vertical distance falls to about 0.20 eV.", "The gap of these bands, 0.83 eV, is well under HSE06's, 2.16, so their edges may be other states than the real ones, or have other shapes.", "The magnetic cell is twice as large as the crystal's primitive cell. That folds the bands, so the next band can be the same one, brought from another wavevector.", "The remaining notes are on the crystal's structure and ground state.", "Without a U, the gap in r²SCAN of a compound with moments on an open d shell can be several times too narrow."]}, "run_times": {"this_property": ["r²SCAN single point with band energies, 6 runs (24 atoms, 120 k-points, spin-polarised): from 25 s (bands at 1 k-point) to 2.1 min (bands at 320 k-points) on 16 vCPUs (Intel Xeon), summing to 7.5 min.", "BoltzTraP2, band interpolation and Boltzmann transport (24 atoms, 8 bands, 496 irreducible k-points): 4 s on 4 vCPUs (AMD EPYC).", "Together these used 2.0 vCPU-hours."]}}